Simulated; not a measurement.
{"material": "Ti(0001) on TaN(10−10) (tungsten carbide structure)", "family": "metal films on ceramics with which they would react", "design": {"metal": "Ti(0001)", "substrate": "theta-TaN(10-10)"}, "interface": "Ti(0001) on TaN(10−10) (tungsten carbide structure)", "metal_structure": "hcp", "model": "A clean film on a clean face, at 0 K. It is strained to a common cell with at least six of its atoms to a layer, and never to a smaller one or a multiple of that, even where the two lattices match, so it usually meets the face at many different sites. The work of adhesion is the work to part them, or twice the metal's surface energy if that is less. The contact angle follows from it by the Young–Dupré equation.", "method": "r²SCAN+rVV10 with PAW at 450 eV, in the DFT code. The learned potential PET-MAD searched for the face's reconstruction and the film's placing, and DFT relaxed the lowest that it found, with the ceramic's lower half held and the film's outer layers rigid. There is no dipole correction. Each material's crystal and surface energy, and an insulator's band edges, were calculated once beforehand, and aren't among this design's timed runs.", "check_against_measurements": {"summary": "This method failed its check. On 45 pairs that would react, changes in the work of adhesion were 1.3 J/m² from those of liquid drops, mostly read at second hand, where 0.45 was allowed and predicting none gives 0.94. Under half of the large changes had the right sign. The drops' works were divided by 0.78, for temperature. A real drop lies on the products of its reaction, while this film lies on the unreacted crystal. The angle was not scored, and the height and any barrier are unchecked.", "properties": {}}, "work_of_adhesion_J_per_m2": 4.38, "work_to_part_J_per_m2": 4.38, "work_to_part_before_sides_relax_J_per_m2": 5.18, "work_to_part_by_PET_MAD_J_per_m2": 3.91, "given_back_as_sides_relax_J_per_m2": {"film": 0.28, "ceramic": 0.52}, "contact_angle_degrees": 35, "metal_surface_energy_J_per_m2": 2.4, "ceramic_surface_energy_mean_of_both_faces_J_per_m2": 2.44, "first_layer_above_highest_ceramic_atom_angstrom": 1.63, "first_layer_to_nearest_ceramic_atom": {"Ti–Ta": {"least_angstrom": 2.72, "mean_angstrom": 2.92, "film_atoms": 12, "film_atoms_near_the_least": 9, "near_means_within_angstrom": 0.35}, "Ti–N": {"least_angstrom": 1.92, "mean_angstrom": 2.1, "film_atoms": 12, "film_atoms_near_the_least": 11, "near_means_within_angstrom": 0.35}}, "in_the_top_angstrom_of_a_cell_of_the_bare_face": "1 N and 1 Ta", "area_angstrom2": 92.8, "film_principal_strains": [0.0479, -0.0059], "angle_as_laid_between_film_shortest_in_plane_bond_and_face_shortest_repeat_degrees": 18.7, "k_mesh": [3, 3, 1], "crystals": ["TaN is indexed in P-6m2, with a = 2.930 Å, c = 2.880 Å, as DFT relaxed it. It started from the Crystallography Open Database's entry 1538016, which PET-MAD relaxed first."], "structure_relaxed_by_PET_MAD": {"cell_angstrom": [[2.93, -8.64, 0.0], [8.789, 5.76, 0.0], [0.0, 0.0, 28.448]], "elements": ["Ta", "Ta", "Ta", "Ta", "Ta", "Ta", "Ta", "Ta", "Ta", "Ta", "Ta", "N", "N", "N", "N", "N", "N", "N", "N", "N", "N", "N", "Ta", "Ta", "Ta", "Ta", "Ta", "Ta", "Ta", "Ta", "Ta", "Ta", "Ta", "N", "N", "N", "N", "N", "N", "N", "N", "N", "N", "N", "Ta", "Ta", "Ta", "Ta", "Ta", "Ta", "Ta", "Ta", "Ta", "Ta", "Ta", "N", "N", "N", "N", "N", "N", "N", "N", "N", "N", "N", "Ta", "Ta", "Ta", "Ta", "Ta", "Ta", "Ta", "Ta", "Ta", "Ta", "Ta", "N", "N", "N", "N", "N", "N", "N", "N", "N", "N", "N", "Ti", "Ti", "Ti", "Ti", "Ti", "Ti", "Ti", "Ti", "Ti", "Ti", "Ti", "Ti", "Ti", "Ti", "Ti", "Ti", "Ti", "Ti", "Ti", "Ti", "Ti", "Ti", "Ti", "Ti", "Ti", "Ti", "Ti", "Ti", "Ti", "Ti", "Ti", "Ti", "Ti", "Ti", "Ti", "Ti", "Ti", "Ti", "Ti", "Ti", "Ti", "Ti", "Ti", "Ti", "Ti", "Ti", "Ti", "Ti"], "positions_angstrom": [[4.371, -7.217, 5.958], [10.231, -1.457, 5.958], [7.301, -4.337, 5.958], [4.371, -4.337, 5.958], [10.231, 1.423, 5.958], [7.301, -1.457, 5.958], [4.371, -1.457, 5.958], [1.441, -1.457, 5.958], [7.301, 4.303, 5.958], [7.301, 1.423, 5.958], [4.371, 1.423, 5.958], [5.835, -5.778, 5.5], [2.905, -5.778, 5.5], [8.764, -2.898, 5.5], [5.835, -2.898, 5.5], [2.905, -2.898, 5.5], [8.764, -0.018, 5.5], [5.835, -0.018, 5.5], [2.905, -0.018, 5.5], [8.764, 5.742, 5.5], [8.764, 2.862, 5.5], [5.835, 2.862, 5.5], [5.86, -5.761, 8.303], [2.93, -5.761, 8.303], [8.79, -2.881, 8.303], [5.86, -2.881, 8.303], [2.93, -2.881, 8.303], [8.79, -0.001, 8.303], [5.86, -0.001, 8.303], [2.93, -0.001, 8.303], [0.0, -0.001, 8.303], [8.79, 2.879, 8.303], [5.86, 2.879, 8.303], [4.395, -4.32, 9.175], [1.465, -4.32, 9.175], [7.325, -1.44, 9.175], [4.395, -1.44, 9.175], [1.465, -1.44, 9.175], [7.325, 1.44, 9.175], [4.395, 1.44, 9.175], [4.395, -7.2, 9.175], [10.254, -1.44, 9.175], [7.325, 4.32, 9.175], [7.325, -4.32, 9.175], [4.407, -5.763, 10.862], [10.263, -0.001, 10.847], [7.328, -2.881, 10.855], [4.396, -2.88, 10.852], [1.465, -2.879, 10.855], [7.322, 0.002, 10.845], [4.385, 0.003, 10.861], [1.467, -0.0, 10.871], [10.26, -2.882, 10.861], [7.322, 2.883, 10.859], [4.395, 2.881, 10.869], [5.868, -4.321, 11.706], [2.943, -4.326, 11.682], [8.798, -1.443, 11.673], [5.851, -1.438, 11.678], [2.925, -1.442, 11.706], [8.788, 1.442, 11.674], [5.846, 1.448, 11.686], [2.932, 1.438, 11.71], [2.947, -7.211, 11.69], [8.794, 4.321, 11.716], [8.789, -4.324, 11.715], [5.837, -5.761, 13.453], [2.913, -5.757, 13.406], [8.797, -2.878, 13.426], [5.865, -2.871, 13.378], [2.939, -2.888, 13.382], [8.789, 0.004, 13.377], [5.876, -0.004, 13.396], [2.95, -0.004, 13.46], [0.016, -0.005, 13.447], [8.786, 2.878, 13.422], [5.842, 2.886, 13.436], [4.434, -4.303, 14.259], [1.454, -4.319, 14.101], [7.343, -1.433, 14.08], [4.356, -1.459, 14.248], [1.468, -1.448, 14.355], [7.298, 1.46, 14.057], [4.426, 1.388, 14.284], [4.38, -7.159, 14.278], [10.278, -1.456, 14.072], [7.317, 4.312, 14.306], [7.3, -4.333, 14.382], [1.668, 0.383, 16.035], [2.83, -2.169, 16.043], [4.692, -0.234, 15.986], [7.094, 1.621, 15.971], [8.701, 4.115, 16.04], [4.066, -5.53, 15.98], [5.83, -3.541, 16.034], [7.554, -1.206, 15.995], [9.944, 1.144, 16.005], [7.049, -6.114, 16.019], [8.834, -4.078, 16.026], [10.461, -1.709, 15.985], [1.695, -1.372, 18.334], [2.776, -4.218, 18.241], [4.676, -2.076, 18.273], [6.466, 0.097, 18.328], [8.57, 2.29, 18.314], [3.509, -7.083, 18.307], [5.607, -5.038, 18.281], [7.564, -2.906, 18.278], [9.361, -0.558, 18.318], [3.534, 0.797, 18.249], [5.677, 2.902, 18.27], [10.468, -3.502, 18.318], [1.906, 0.384, 20.635], [2.882, -2.496, 20.635], [4.836, -0.336, 20.635], [6.789, 1.824, 20.635], [8.742, 3.984, 20.635], [3.859, -5.376, 20.635], [5.812, -3.216, 20.635], [7.766, -1.056, 20.635], [9.719, 1.104, 20.635], [6.789, -6.096, 20.635], [8.742, -3.936, 20.635], [10.695, -1.776, 20.635], [1.58, -1.296, 22.948], [2.557, -4.176, 22.948], [4.51, -2.016, 22.948], [6.463, 0.144, 22.948], [8.416, 2.304, 22.948], [3.533, -7.056, 22.948], [5.487, -4.896, 22.948], [7.44, -2.736, 22.948], [9.393, -0.576, 22.948], [3.533, 0.864, 22.948], [5.487, 3.024, 22.948], [10.37, -3.456, 22.948]]}, "structure_relaxed_by_DFT": {"cell_angstrom": [[2.93, -8.64, 0.0], [8.789, 5.76, 0.0], [0.0, 0.0, 28.448]], "elements": ["Ta", "Ta", "Ta", "Ta", "Ta", "Ta", "Ta", "Ta", "Ta", "Ta", "Ta", "N", "N", "N", "N", "N", "N", "N", "N", "N", "N", "N", "Ta", "Ta", "Ta", "Ta", "Ta", "Ta", "Ta", "Ta", "Ta", "Ta", "Ta", "N", "N", "N", "N", "N", "N", "N", "N", "N", "N", "N", "Ta", "Ta", "Ta", "Ta", "Ta", "Ta", "Ta", "Ta", "Ta", "Ta", "Ta", "N", "N", "N", "N", "N", "N", "N", "N", "N", "N", "N", "Ta", "Ta", "Ta", "Ta", "Ta", "Ta", "Ta", "Ta", "Ta", "Ta", "Ta", "N", "N", "N", "N", "N", "N", "N", "N", "N", "N", "N", "Ti", "Ti", "Ti", "Ti", "Ti", "Ti", "Ti", "Ti", "Ti", "Ti", "Ti", "Ti", "Ti", "Ti", "Ti", "Ti", "Ti", "Ti", "Ti", "Ti", "Ti", "Ti", "Ti", "Ti", "Ti", "Ti", "Ti", "Ti", "Ti", "Ti", "Ti", "Ti", "Ti", "Ti", "Ti", "Ti", "Ti", "Ti", "Ti", "Ti", "Ti", "Ti", "Ti", "Ti", "Ti", "Ti", "Ti", "Ti"], "positions_angstrom": [[4.371, -7.217, 5.958], [10.231, -1.457, 5.958], [7.301, -4.337, 5.958], [4.371, -4.337, 5.958], [10.231, 1.423, 5.958], [7.301, -1.457, 5.958], [4.371, -1.457, 5.958], [1.441, -1.457, 5.958], [7.301, 4.303, 5.958], [7.301, 1.423, 5.958], [4.371, 1.423, 5.958], [5.835, -5.778, 5.5], [2.905, -5.778, 5.5], [8.764, -2.898, 5.5], [5.835, -2.898, 5.5], [2.905, -2.898, 5.5], [8.764, -0.018, 5.5], [5.835, -0.018, 5.5], [2.905, -0.018, 5.5], [8.764, 5.742, 5.5], [8.764, 2.862, 5.5], [5.835, 2.862, 5.5], [5.86, -5.761, 8.303], [2.93, -5.761, 8.303], [8.79, -2.881, 8.303], [5.86, -2.881, 8.303], [2.93, -2.881, 8.303], [8.79, -0.001, 8.303], [5.86, -0.001, 8.303], [2.93, -0.001, 8.303], [0.0, -0.001, 8.303], [8.79, 2.879, 8.303], [5.86, 2.879, 8.303], [4.395, -4.32, 9.175], [1.465, -4.32, 9.175], [7.325, -1.44, 9.175], [4.395, -1.44, 9.175], [1.465, -1.44, 9.175], [7.325, 1.44, 9.175], [4.395, 1.44, 9.175], [4.395, -7.2, 9.175], [10.254, -1.44, 9.175], [7.325, 4.32, 9.175], [7.325, -4.32, 9.175], [4.401, -5.764, 10.861], [10.258, -0.003, 10.842], [7.328, -2.882, 10.856], [4.395, -2.881, 10.857], [1.463, -2.879, 10.856], [7.322, 0.002, 10.841], [4.389, 0.002, 10.861], [1.468, -0.001, 10.871], [10.258, -2.884, 10.86], [7.323, 2.882, 10.862], [4.395, 2.88, 10.872], [5.867, -4.325, 11.718], [2.936, -4.329, 11.684], [8.792, -1.442, 11.67], [5.852, -1.435, 11.68], [2.924, -1.438, 11.721], [8.789, 1.44, 11.673], [5.849, 1.446, 11.696], [2.931, 1.438, 11.731], [2.943, -7.208, 11.694], [8.794, 4.321, 11.726], [8.79, -4.323, 11.725], [5.839, -5.762, 13.449], [2.899, -5.756, 13.39], [8.796, -2.869, 13.409], [5.86, -2.868, 13.388], [2.939, -2.894, 13.389], [8.786, 0.001, 13.368], [5.887, -0.006, 13.388], [2.953, -0.004, 13.452], [0.016, 0.005, 13.432], [8.787, 2.868, 13.409], [5.851, 2.872, 13.435], [4.432, -4.313, 14.211], [1.445, -4.325, 14.062], [7.342, -1.435, 14.032], [4.351, -1.452, 14.223], [1.473, -1.435, 14.332], [7.318, 1.452, 14.017], [4.428, 1.386, 14.245], [4.379, -7.157, 14.241], [10.265, -1.457, 14.016], [7.331, 4.313, 14.258], [7.306, -4.341, 14.349], [1.637, 0.446, 16.031], [2.813, -2.072, 15.997], [4.719, -0.215, 15.958], [7.134, 1.552, 15.926], [8.704, 4.153, 16.004], [4.022, -5.459, 15.948], [5.878, -3.608, 16.008], [7.506, -1.263, 15.95], [9.966, 1.138, 15.97], [7.114, -6.13, 15.98], [8.853, -4.098, 15.99], [10.397, -1.688, 15.929], [1.714, -1.345, 18.282], [2.775, -4.184, 18.196], [4.711, -2.103, 18.198], [6.494, 0.103, 18.264], [8.559, 2.321, 18.236], [3.487, -7.036, 18.241], [5.59, -5.05, 18.21], [7.582, -2.922, 18.215], [9.37, -0.565, 18.254], [3.524, 0.807, 18.185], [5.708, 2.882, 18.213], [10.496, -3.484, 18.248], [1.906, 0.392, 20.536], [2.882, -2.488, 20.536], [4.836, -0.328, 20.536], [6.789, 1.832, 20.536], [8.742, 3.992, 20.536], [3.859, -5.368, 20.536], [5.812, -3.208, 20.536], [7.766, -1.048, 20.536], [9.719, 1.112, 20.536], [6.789, -6.088, 20.536], [8.742, -3.928, 20.536], [10.695, -1.768, 20.536], [1.58, -1.288, 22.849], [2.557, -4.168, 22.849], [4.51, -2.008, 22.849], [6.463, 0.152, 22.849], [8.417, 2.312, 22.849], [3.534, -7.048, 22.849], [5.487, -4.888, 22.849], [7.44, -2.728, 22.849], [9.393, -0.568, 22.849], [3.534, 0.872, 22.849], [5.487, 3.032, 22.849], [10.37, -3.448, 22.849]]}, "notes_on_the_results": {"warnings": ["The ceramic's top, from which the height is taken, is at its highest N, and 0.29 Å above the bare face's. Of the atoms in its outer 1 Å, 7 of 11 N have risen by 0.15 to 0.29 Å. The rest have kept their heights within 0.1 Å.", "By PET-MAD's energies of known phases, these two would react, by 0.44 eV an atom. This is their contact before any new phase has grown."]}, "run_times": ["search of a film's placings with PET-MAD (136 atoms): 65 s on 16 vCPUs (AMD EPYC).", "r²SCAN+rVV10 relaxation of a slab, 5 runs (48 to 136 atoms): 59 to 851 s each on 16 vCPUs (Intel Xeon)."]}